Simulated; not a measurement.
{"formula": "CaSnSb", "space_group": "Cmcm", "property": "Mössbauer parameters", "of": {"nucleus": "121Sb"}, "method": {"name": "r²SCAN+rVV10", "program": "dft", "known_error": "In our tests its isomer shifts missed 16 measured ones by 0.5 mm/s on average, and its quadrupole couplings missed 83 measured ones of various elements, three of them Sb's, by 10% in the median."}, "notes": ["The parameters are for atoms at rest. Velocities are for the γ ray of 37.13 keV. The coupling is eQVzz, for the ground level's tabulated quadrupole moment Q of −543 mb (Stone, IAEA, INDC(NDS)-0833, 2021).", "The isomer shift is against InSb, from the density at the nucleus by a straight line that is fitted to the measured shifts of 16 sites. In our tests that line put InSb itself at +0.47 mm/s, and not at zero. How well it ranks similar crystals hasn't been tested.", "Spin–orbit coupling is left out, which can move the gradients at and beside Sn and Sb. In our tests it moved some heavy elements' by next to nothing, and Bi's in Bi₂Se₃ by over half."], "structure": {"cell": {"a": 4.557, "b": 16.927, "c": 4.267}, "sites": [["Ca", "4c", 0, 0.0956, 0.25], ["Sn", "4c", 0, 0.739, 0.25], ["Sb", "4c", 0, 0.4336, 0.25]], "relaxed_in": "r²SCAN+rVV10", "starting_structure": "a calculated one from the Alexandria database"}, "values": {"sites": {"Sb": {"isomer_shift_mm_per_s": -1.23, "quadrupole_coupling_mm_per_s": 15.6, "Vzz_1e21_V_per_m2": -35.6, "asymmetry": 0.75, "Vzz_axis": "along a"}}}, "ground_state": {"method": "r²SCAN+rVV10", "program": "dft", "energy_above_hull_meV_per_atom": 109, "magnetic_order": "none"}, "notes_on_the_results": {"notes": ["By Löwdin's projections, Sb's valence shell holds 1.67 s and 3.56 p electrons, of which the p orbital along the axis of Vzz holds 1.44 electrons, and the two across it 1.06 each on average. These counts move charge from anions to cations, so they compare only between sites with like neighbours, and to about 0.03 electron. In our tests such counts followed large changes of a gradient, but not always those of about 10%. In a few test crystals an s electron was worth about −19 mm/s of shift, and a p electron +1."]}, "run_times": {"this_property": ["r²SCAN+rVV10 single point with electric field gradients, 2 runs (6 atoms): 11 s (1,188 k-points) and 17 s (2,376 k-points) on 16 vCPUs (Intel Xeon).", "r²SCAN+rVV10 single point (6 atoms, 512 k-points): 47 s on 4 vCPUs (Intel Xeon).", "Together these used 11 vCPU-minutes."]}}